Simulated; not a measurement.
{"formula": "PuBr4", "space_group": "C2/c", "property": "magnetic ground state among collinear orders", "method": {"name": "r²SCAN+rVV10", "program": "dft", "known_error": "On compounds of Ce, Yb and the actinides in our tests, it told rightly whether a magnet has a net moment or is an antiferromagnet in 29 of 41, and gave moments to 30 of 43 that have no magnetic order."}, "notes": ["The moments are spins alone, and a site's is that within a sphere whose radius is about 0.4 of its atom's shortest bond.", "A label such as Br1 counts that element's sites, in the structure's order.", "The values with spin–orbit coupling rest on a further run, with no atom moved and the spins started along c. All the others leave it out. A small change in an actinide's spin doesn't show that the coupling matters little.", "A partly filled 5f shell has several states in r²SCAN, and a calculation can end in one that is up to 0.1 eV per atom above the lowest, with another gap and another ranking of the magnetic orders.", "The moments on plutonium are the spins alone, without the orbital moment, which opposes the spin and is usually as large or larger. The real moments on plutonium, and their order, may be quite different, or they may vanish.", "r²SCAN puts the filled 5f levels of plutonium too high and the empty ones too low, so the real gap may be much wider than r²SCAN's, as it was by 1.5 to 2 eV in our tests of three dioxides."], "caution": "Some of these results are doubtful; see the notes after them.", "structure": {"cell": {"a": 12.575, "b": 7.648, "c": 7.282, "beta": 89.88}, "sites": [["Pu", "4e", 0, 0.1497, 0.25], ["Br", "8f", 0.12, 0.1208, 0.9242], ["Br", "8f", 0.1327, 0.3812, 0.3897]], "relaxed_in": "r²SCAN+rVV10", "starting_structure": "a calculated one from the Open Quantum Materials Database"}, "values": {"magnetic_order": "ferromagnetic", "kind_of_order_is_decided_in_this_method": false, "net_moment_μB_per_formula_unit": 4.0, "magnetisation_T": 0.27, "site_moments_μB": {"Pu": 4.01, "Br1": -0.06, "Br2": -0.08}, "with_spin_orbit": {"sizes_of_spin_moments_μB": {"Pu": 3.79}, "net_spin_moment_μB_per_formula_unit": 3.86}, "without_it_on_the_same_k_points": {"sizes_of_spin_moments_μB": {"Pu": 4.01}, "net_spin_moment_μB_per_formula_unit": 4.0}, "list_of_orders": [{"order": "parallel spins", "energy_meV_per_magnetic_atom": 0}, {"order": "spins opposed in none of the Pu–Pu pairs at 4.30 Å, all at 6.48 Å and half at 7.36 Å", "energy_meV_per_magnetic_atom": 0.4}, {"order": "spins opposed in none of the Pu–Pu pairs at 4.30 Å, none at 6.48 Å and all at 7.36 Å", "energy_meV_per_magnetic_atom": 0.4}, {"order": "spins opposed in 1/4 of the Pu–Pu pairs at 4.30 Å, 3/4 at 6.48 Å and half at 7.36 Å", "energy_meV_per_magnetic_atom": 3.5}, {"order": "spins opposed in all of the Pu–Pu pairs at 4.30 Å, none at 6.48 Å and half at 7.36 Å", "energy_meV_per_magnetic_atom": 12.3}]}, "ground_state": {"method": "r²SCAN+rVV10", "program": "dft", "energy_above_hull_meV_per_atom": 44}, "notes_on_the_results": {"notes": ["By their coarse meshes of k-points, the list's energies can be several meV off.", "The crystal lies 44 meV per atom above another structure of this formula, one built by analogy with a form of ThBr₄, in space group C2/c too but 16% smaller in volume.", "The magnetic order is undecided, since the lowest states are too close to rank with confidence. One of them has opposed spins and no net moment, and the values are for another.", "This is the lowest state found from 16 collinear starts. The list's distances and energies, per Pu, are from rougher runs with fewer k-points, on the structure relaxed from parallel spins. With the full k-points, and relaxed only where that promised a gain, the best other state lies 0.4 meV per Pu higher. The gap depends on the order: in r²SCAN+rVV10 and on the same k-points, another state, with opposed spins and no net moment, has a gap that is 0.10 eV wider. The list leaves out further states, from +6.0 up."]}}